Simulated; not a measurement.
{"series": "Guests on sites of Pt at the coherent twin boundary on (1 1 1) in fcc Pt", "what_changes": "the guest", "about": "These values are gathered from the members' own records, and the series may have further members that aren't given here. A pair of members is compared in the methods that have both. The methods disagree on it if two put it in opposite orders, each by more than any stated margin, and it's otherwise too close to tell if one is within that margin. Signs are counted likewise. A percentage is null where the mean size is within the margin. Agreement between methods doesn't show that they're right.", "quantities": [{"quantity": "the segregation energy on the site nearest the fault's middle, in eV", "methods_and_checks": [{"for": ["a vacancy of Pt"], "about": "Each energy is against a site far from the fault, and is negative where the fault binds the guest. r²SCAN relaxed a member in our DFT code, with plane waves and PAW, and any other functional is a single point on that structure, scaled to its own volume but for HSE06 and TASK. These segregation energies haven't been checked against measurements."}, {"for": ["Li on a site of Pt", "Be on a site of Pt", "Mg on a site of Pt", "Al on a site of Pt", "Si on a site of Pt", "P on a site of Pt", "S on a site of Pt", "Ca on a site of Pt", "Sc on a site of Pt", "Ti on a site of Pt", "V on a site of Pt", "Cr on a site of Pt", "Mn on a site of Pt", "Fe on a site of Pt", "Co on a site of Pt", "Ni on a site of Pt", "Cu on a site of Pt", "Zn on a site of Pt", "Ga on a site of Pt", "Ge on a site of Pt", "As on a site of Pt", "Se on a site of Pt", "Y on a site of Pt", "Zr on a site of Pt", "Nb on a site of Pt", "Mo on a site of Pt", "Ru on a site of Pt", "Rh on a site of Pt", "Pd on a site of Pt", "Ag on a site of Pt", "Cd on a site of Pt", "In on a site of Pt", "Sn on a site of Pt", "Sb on a site of Pt", "Te on a site of Pt", "La on a site of Pt", "Hf on a site of Pt", "Ta on a site of Pt", "W on a site of Pt", "Re on a site of Pt", "Os on a site of Pt", "Ir on a site of Pt", "Au on a site of Pt", "Pb on a site of Pt", "Bi on a site of Pt"], "about": "Each energy is against a site far from the fault, and is negative where the fault binds the guest. r²SCAN relaxed a member in our DFT code, with plane waves and PAW, and any other functional is a single point on that structure, scaled to its own volume but for HSE06 and TASK. No segregation energy has been checked directly. The changes that they imply in an intrinsic fault's energy missed their check against four measured alloys of Cu and Ag, with 5 to 10% of solute: all fell, as measured, but the median error was 75% (8 mJ/m²), and the three of Cu fell too far."}], "members": [{"member": "a vacancy of Pt", "r2SCAN": 0.083, "PBEsol": 0.061, "RPBE": 0.059}, {"member": "Li on a site of Pt", "r2SCAN": 0.055, "PBEsol": 0.033, "RPBE": 0.033}, {"member": "Be on a site of Pt", "r2SCAN": 0.051, "PBEsol": 0.037, "RPBE": 0.038}, {"member": "Mg on a site of Pt", "r2SCAN": 0.025, "PBEsol": 0.005, "RPBE": 0.008}, {"member": "Al on a site of Pt", "r2SCAN": 0.025, "PBEsol": 0.012, "RPBE": 0.015}, {"member": "Si on a site of Pt", "note": "The lowest form found isn't the same at every site, so a lower one may have been missed at some.", "r2SCAN": -0.04, "PBEsol": 0.108, "RPBE": -0.034}, {"member": "P on a site of Pt", "note": "The lowest form found isn't the same at every site, so a lower one may have been missed at some. The guest lies 0.68 Å off its site at the reference, and not every direction was tried at each site. "}, {"member": "S on a site of Pt", "note": "The guest lies 0.74 Å off its site at the reference, and not every direction was tried at each site. ", "r2SCAN": -0.153, "PBEsol": -0.106, "RPBE": -0.127}, {"member": "Ca on a site of Pt", "r2SCAN": -0.064, "PBEsol": -0.063, "RPBE": -0.07}, {"member": "Sc on a site of Pt", "r2SCAN": -0.004, "PBEsol": -0.015, "RPBE": -0.012}, {"member": "Ti on a site of Pt", "note": "The two farthest sites differ by 0.017 eV, or 47% of the largest energy near the fault, so the reference is that uncertain.", "r2SCAN": 0.005, "PBEsol": -0.007, "RPBE": -0.003}, {"member": "V on a site of Pt", "note": "The two farthest sites differ by 0.022 eV, or 73% of the largest energy near the fault, so the reference is that uncertain. In PBEsol the largest moments at the main sites are 0, 0, 0 and 0 μB, unlike r²SCAN's, so its energies are of another magnetic state. In RPBE the largest moments at the main sites are 0, 0, 0 and 0 μB, unlike r²SCAN's, so its energies are of another magnetic state.", "r2SCAN": -0.015, "PBEsol": -0.018, "RPBE": -0.018}, {"member": "Cr on a site of Pt", "r2SCAN": 0.057, "PBEsol": 0.04, "RPBE": 0.044}, {"member": "Mn on a site of Pt", "r2SCAN": 0.036, "PBEsol": 0.023, "RPBE": 0.021}, {"member": "Fe on a site of Pt", "r2SCAN": 0.032, "PBEsol": 0.011, "RPBE": 0.013}, {"member": "Co on a site of Pt", "note": "In r²SCAN our DFT code warned of lowered_symmetry.", "r2SCAN": 0.141, "PBEsol": 0.027, "RPBE": 0.05}, {"member": "Ni on a site of Pt", "r2SCAN": 0.061, "PBEsol": 0.037, "RPBE": 0.038}, {"member": "Cu on a site of Pt", "r2SCAN": 0.045, "PBEsol": 0.03, "RPBE": 0.028}, {"member": "Zn on a site of Pt", "r2SCAN": 0.031, "PBEsol": 0.016, "RPBE": 0.015}, {"member": "Ga on a site of Pt", "r2SCAN": 0.013, "PBEsol": 0.0, "RPBE": 0.001}, {"member": "Ge on a site of Pt", "r2SCAN": -0.021, "PBEsol": -0.032, "RPBE": -0.031}, {"member": "As on a site of Pt", "r2SCAN": -0.095, "PBEsol": -0.048, "RPBE": -0.069}, {"member": "Se on a site of Pt", "note": "The guest lies 0.46 Å off its site at the reference, and not every direction was tried at each site. ", "r2SCAN": -0.129, "PBEsol": -0.095, "RPBE": -0.106}, {"member": "Y on a site of Pt", "r2SCAN": -0.093, "PBEsol": -0.089, "RPBE": -0.085}, {"member": "Zr on a site of Pt", "r2SCAN": -0.047, "PBEsol": -0.052, "RPBE": -0.043}, {"member": "Nb on a site of Pt", "note": "The two farthest sites differ by 0.019 eV, or 39% of the largest energy near the fault, so the reference is that uncertain.", "r2SCAN": -0.049, "PBEsol": -0.052, "RPBE": -0.044, "r2SCAN in VASP": -0.049}, {"member": "Mo on a site of Pt", "note": "The two farthest sites differ by 0.024 eV, or 37% of the largest energy near the fault, so the reference is that uncertain.", "r2SCAN": -0.065, "PBEsol": -0.061, "RPBE": -0.055}, {"member": "Ru on a site of Pt", "note": "In PBEsol the largest moments at the main sites are 0, 0, 0 and 0 μB, unlike r²SCAN's, so its energies are of another magnetic state. In RPBE the largest moments at the main sites are 0, 0, 0 and 0 μB, unlike r²SCAN's, so its energies are of another magnetic state.", "r2SCAN": -0.003, "PBEsol": -0.009, "RPBE": -0.007}, {"member": "Rh on a site of Pt", "r2SCAN": 0.015, "PBEsol": 0.007, "RPBE": 0.007}, {"member": "Pd on a site of Pt", "r2SCAN": 0.002, "PBEsol": -0.001, "RPBE": -0.004}, {"member": "Ag on a site of Pt", "r2SCAN": -0.015, "PBEsol": -0.019, "RPBE": -0.023}, {"member": "Cd on a site of Pt", "r2SCAN": -0.03, "PBEsol": -0.037, "RPBE": -0.039}, {"member": "In on a site of Pt", "r2SCAN": -0.038, "PBEsol": -0.048, "RPBE": -0.045}, {"member": "Sn on a site of Pt", "r2SCAN": -0.053, "PBEsol": -0.061, "RPBE": -0.056}, {"member": "Sb on a site of Pt", "r2SCAN": -0.089, "PBEsol": -0.094, "RPBE": -0.09}, {"member": "Te on a site of Pt", "r2SCAN": -0.152, "PBEsol": -0.147, "RPBE": -0.14}, {"member": "La on a site of Pt", "r2SCAN": -0.224, "PBEsol": -0.186, "RPBE": -0.184}, {"member": "Hf on a site of Pt", "r2SCAN": -0.033, "PBEsol": -0.041, "RPBE": -0.033}, {"member": "Ta on a site of Pt", "note": "The two farthest sites differ by 0.018 eV, or 40% of the largest energy near the fault, so the reference is that uncertain.", "r2SCAN": -0.04, "PBEsol": -0.046, "RPBE": -0.038}, {"member": "W on a site of Pt", "note": "The two farthest sites differ by 0.023 eV, or 37% of the largest energy near the fault, so the reference is that uncertain.", "r2SCAN": -0.063, "PBEsol": -0.061, "RPBE": -0.055}, {"member": "Re on a site of Pt", "note": "The two farthest sites differ by 0.023 eV, or 32% of the largest energy near the fault, so the reference is that uncertain.", "r2SCAN": -0.071, "PBEsol": -0.062, "RPBE": -0.059}, {"member": "Os on a site of Pt", "note": "The two farthest sites differ by 0.015 eV, or 52% of the largest energy near the fault, so the reference is that uncertain.", "r2SCAN": -0.029, "PBEsol": -0.03, "RPBE": -0.026}, {"member": "Ir on a site of Pt", "r2SCAN": 0.011, "PBEsol": 0.004, "RPBE": 0.007}, {"member": "Au on a site of Pt", "r2SCAN": -0.029, "PBEsol": -0.028, "RPBE": -0.029}, {"member": "Pb on a site of Pt", "r2SCAN": -0.117, "RPBE": -0.113}, {"member": "Bi on a site of Pt", "r2SCAN": -0.172, "PBEsol": -0.168, "RPBE": -0.164}]}, {"quantity": "the segregation energy on the next site, 2.3 Å from the fault's middle, in eV", "methods_and_checks": [{"for": ["a vacancy of Pt"], "about": "Each energy is against a site far from the fault, and is negative where the fault binds the guest. r²SCAN relaxed a member in our DFT code, with plane waves and PAW, and any other functional is a single point on that structure, scaled to its own volume but for HSE06 and TASK. These segregation energies haven't been checked against measurements."}, {"for": ["Li on a site of Pt", "Be on a site of Pt", "Mg on a site of Pt", "Al on a site of Pt", "Si on a site of Pt", "P on a site of Pt", "S on a site of Pt", "Ca on a site of Pt", "Sc on a site of Pt", "Ti on a site of Pt", "V on a site of Pt", "Cr on a site of Pt", "Mn on a site of Pt", "Fe on a site of Pt", "Co on a site of Pt", "Ni on a site of Pt", "Cu on a site of Pt", "Zn on a site of Pt", "Ga on a site of Pt", "Ge on a site of Pt", "As on a site of Pt", "Se on a site of Pt", "Y on a site of Pt", "Zr on a site of Pt", "Nb on a site of Pt", "Mo on a site of Pt", "Ru on a site of Pt", "Rh on a site of Pt", "Pd on a site of Pt", "Ag on a site of Pt", "Cd on a site of Pt", "In on a site of Pt", "Sn on a site of Pt", "Sb on a site of Pt", "Te on a site of Pt", "La on a site of Pt", "Hf on a site of Pt", "Ta on a site of Pt", "W on a site of Pt", "Re on a site of Pt", "Os on a site of Pt", "Ir on a site of Pt", "Au on a site of Pt", "Pb on a site of Pt", "Bi on a site of Pt"], "about": "Each energy is against a site far from the fault, and is negative where the fault binds the guest. r²SCAN relaxed a member in our DFT code, with plane waves and PAW, and any other functional is a single point on that structure, scaled to its own volume but for HSE06 and TASK. No segregation energy has been checked directly. The changes that they imply in an intrinsic fault's energy missed their check against four measured alloys of Cu and Ag, with 5 to 10% of solute: all fell, as measured, but the median error was 75% (8 mJ/m²), and the three of Cu fell too far."}], "members": [{"member": "a vacancy of Pt", "r2SCAN": 0.011, "PBEsol": 0.004, "RPBE": 0.003}, {"member": "Li on a site of Pt", "r2SCAN": -0.014, "PBEsol": -0.02, "RPBE": -0.018}, {"member": "Be on a site of Pt", "r2SCAN": 0.024, "PBEsol": 0.014, "RPBE": 0.017}, {"member": "Mg on a site of Pt", "r2SCAN": -0.044, "PBEsol": -0.05, "RPBE": -0.045}, {"member": "Al on a site of Pt", "r2SCAN": -0.005, "PBEsol": -0.018, "RPBE": -0.01}, {"member": "Si on a site of Pt", "note": "The lowest form found isn't the same at every site, so a lower one may have been missed at some.", "r2SCAN": 0.022, "PBEsol": 0.006, "RPBE": 0.011}, {"member": "P on a site of Pt", "note": "The lowest form found isn't the same at every site, so a lower one may have been missed at some. The guest lies 0.68 Å off its site at the reference, and not every direction was tried at each site. ", "r2SCAN": -0.039, "PBEsol": -0.041, "RPBE": -0.039}, {"member": "S on a site of Pt", "note": "The guest lies 0.74 Å off its site at the reference, and not every direction was tried at each site. ", "r2SCAN": -0.078, "PBEsol": -0.031, "RPBE": -0.068}, {"member": "Ca on a site of Pt", "r2SCAN": -0.153, "PBEsol": -0.139, "RPBE": -0.138}, {"member": "Sc on a site of Pt", "r2SCAN": -0.084, "PBEsol": -0.087, "RPBE": -0.079}, {"member": "Ti on a site of Pt", "note": "The two farthest sites differ by 0.017 eV, or 47% of the largest energy near the fault, so the reference is that uncertain.", "r2SCAN": -0.025, "PBEsol": -0.037, "RPBE": -0.03}, {"member": "V on a site of Pt", "note": "The two farthest sites differ by 0.022 eV, or 73% of the largest energy near the fault, so the reference is that uncertain. In PBEsol the largest moments at the main sites are 0, 0, 0 and 0 μB, unlike r²SCAN's, so its energies are of another magnetic state. In RPBE the largest moments at the main sites are 0, 0, 0 and 0 μB, unlike r²SCAN's, so its energies are of another magnetic state.", "r2SCAN": 0.01, "PBEsol": -0.004, "RPBE": 0.002}, {"member": "Cr on a site of Pt", "r2SCAN": -0.014, "PBEsol": -0.005, "RPBE": -0.009}, {"member": "Mn on a site of Pt", "r2SCAN": -0.025, "PBEsol": -0.019, "RPBE": -0.023}, {"member": "Fe on a site of Pt", "r2SCAN": -0.001, "PBEsol": -0.008, "RPBE": -0.009}, {"member": "Co on a site of Pt", "note": "In r²SCAN our DFT code warned of lowered_symmetry.", "r2SCAN": 0.003, "PBEsol": 0.003, "RPBE": 0.001}, {"member": "Ni on a site of Pt", "r2SCAN": -0.002, "PBEsol": 0.004, "RPBE": 0.001}, {"member": "Cu on a site of Pt", "r2SCAN": -0.002, "PBEsol": -0.004, "RPBE": -0.006}, {"member": "Zn on a site of Pt", "r2SCAN": -0.014, "PBEsol": -0.019, "RPBE": -0.019}, {"member": "Ga on a site of Pt", "r2SCAN": -0.008, "PBEsol": -0.017, "RPBE": -0.015}, {"member": "Ge on a site of Pt", "r2SCAN": -0.009, "PBEsol": -0.023, "RPBE": -0.02}, {"member": "As on a site of Pt", "r2SCAN": -0.077, "PBEsol": -0.065, "RPBE": -0.072}, {"member": "Se on a site of Pt", "note": "The guest lies 0.46 Å off its site at the reference, and not every direction was tried at each site. ", "r2SCAN": -0.114, "PBEsol": -0.096, "RPBE": -0.096}, {"member": "Y on a site of Pt", "r2SCAN": -0.181, "PBEsol": -0.167, "RPBE": -0.159}, {"member": "Zr on a site of Pt", "r2SCAN": -0.108, "PBEsol": -0.111, "RPBE": -0.097}, {"member": "Nb on a site of Pt", "note": "The two farthest sites differ by 0.019 eV, or 39% of the largest energy near the fault, so the reference is that uncertain.", "r2SCAN": -0.049, "PBEsol": -0.061, "RPBE": -0.048, "r2SCAN in VASP": -0.049}, {"member": "Mo on a site of Pt", "note": "The two farthest sites differ by 0.024 eV, or 37% of the largest energy near the fault, so the reference is that uncertain.", "r2SCAN": -0.008, "PBEsol": -0.024, "RPBE": -0.014}, {"member": "Ru on a site of Pt", "note": "In PBEsol the largest moments at the main sites are 0, 0, 0 and 0 μB, unlike r²SCAN's, so its energies are of another magnetic state. In RPBE the largest moments at the main sites are 0, 0, 0 and 0 μB, unlike r²SCAN's, so its energies are of another magnetic state.", "r2SCAN": 0.003, "PBEsol": 0.006, "RPBE": 0.008}, {"member": "Rh on a site of Pt", "r2SCAN": 0.001, "PBEsol": 0.003, "RPBE": 0.003}, {"member": "Pd on a site of Pt", "r2SCAN": -0.012, "PBEsol": -0.009, "RPBE": -0.011}, {"member": "Ag on a site of Pt", "r2SCAN": -0.046, "PBEsol": -0.038, "RPBE": -0.041}, {"member": "Cd on a site of Pt", "r2SCAN": -0.069, "PBEsol": -0.063, "RPBE": -0.064}, {"member": "In on a site of Pt", "r2SCAN": -0.069, "PBEsol": -0.069, "RPBE": -0.066}, {"member": "Sn on a site of Pt", "r2SCAN": -0.062, "PBEsol": -0.067, "RPBE": -0.06}, {"member": "Sb on a site of Pt", "r2SCAN": -0.068, "PBEsol": -0.077, "RPBE": -0.071}, {"member": "Te on a site of Pt", "PBEsol": -0.121, "RPBE": -0.112}, {"member": "La on a site of Pt", "r2SCAN": -0.296, "PBEsol": -0.255, "RPBE": -0.252}, {"member": "Hf on a site of Pt", "r2SCAN": -0.093, "PBEsol": -0.099, "RPBE": -0.087}, {"member": "Ta on a site of Pt", "note": "The two farthest sites differ by 0.018 eV, or 40% of the largest energy near the fault, so the reference is that uncertain.", "r2SCAN": -0.045, "PBEsol": -0.059, "RPBE": -0.046}, {"member": "W on a site of Pt", "note": "The two farthest sites differ by 0.023 eV, or 37% of the largest energy near the fault, so the reference is that uncertain.", "r2SCAN": -0.007, "PBEsol": -0.024, "RPBE": -0.014}, {"member": "Re on a site of Pt", "note": "The two farthest sites differ by 0.023 eV, or 32% of the largest energy near the fault, so the reference is that uncertain.", "r2SCAN": 0.016, "PBEsol": -0.002, "RPBE": 0.006}, {"member": "Os on a site of Pt", "note": "The two farthest sites differ by 0.015 eV, or 52% of the largest energy near the fault, so the reference is that uncertain.", "r2SCAN": 0.021, "PBEsol": 0.009, "RPBE": 0.014}, {"member": "Ir on a site of Pt", "r2SCAN": 0.014, "PBEsol": 0.009, "RPBE": 0.012}, {"member": "Au on a site of Pt", "r2SCAN": -0.032, "PBEsol": -0.027, "RPBE": -0.028}, {"member": "Pb on a site of Pt", "r2SCAN": -0.101, "PBEsol": -0.097, "RPBE": -0.095}, {"member": "Bi on a site of Pt", "r2SCAN": -0.137, "PBEsol": -0.133, "RPBE": -0.131}]}]}